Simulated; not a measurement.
{"formula": "ScRhAs", "space_group": "P-62m", "property": "orbital make-up of the electronic states", "method": {"name": "r²SCAN, with Löwdin's projections of the states", "program": "our DFT code", "known_error": "In our tests on 61 crystals, our DFT code and VASP agreed within 0.05 eV on a centre and 1 point on a share nine times in ten, but another choice of orbitals often changes a share by 10 to 60% of itself, and typically moves a centre by 0.1 eV, or by 0.3 for an early metal's d and 0.7 for a metal's p."}, "notes": ["Our DFT code projects the states on free atoms' orbitals, made orthogonal by Löwdin's method, and our own script averages over energy, so counts and shares are approximate.", "A shell's centre is the mean energy of the middle 80% of its filled states, over all its element's atoms, and its marks are the means around their 10% and 90% points. Its count includes its share of the bonds, so a formally empty shell has one too.", "Energies are from the Fermi level, and states are counted down to −12 eV, or −17 for Sc 3d, As 4s and As 4p. A shell may have gaps between its marks, so its centre is a mean and needn't be a level. Weight in a distant band can pull a mark far out, and the centre too.", "Densities of states are of both spins, and are converged to about 5%, except beside narrow peaks and in dips. Those at the Fermi level are averaged over about 0.1 eV, so beside a steep edge they take in its tail.", "The rest of the states lies in shells that aren't named, such as most elements' outer s, or in no orbital, as between the atoms. Most metals' empty p shells aren't projected on, so their neighbours' counts and shares take in part of that weight.", "The d shell of Sc is wide enough to take in part of the neighbours' states, so its weight in the filled states and at the Fermi level can be too high."], "structure": {"cell": {"a": 6.595, "c": 3.902}, "sites": [["Sc", "3f", 0.4194, 0, 0], ["Rh", "3g", 0.7524, 0, 0.5], ["As", "1a", 0, 0, 0], ["As", "2d", "1/3", "2/3", 0.5]], "relaxed_in": "r²SCAN", "starting_structure": "a calculated one from the Open Quantum Materials Database"}, "values": {"filled_shells": {"Sc 3d": {"electrons_per_atom": 1.9, "centre_eV": -2.7, "lower_mark_eV": -7.3, "upper_mark_eV": -0.3}, "Rh 4d": {"electrons_per_atom": 8.3, "centre_eV": -2.95, "lower_mark_eV": -5.3, "upper_mark_eV": -1.2}, "As 4s": {"electrons_per_atom": 1.5, "centre_eV": -12.36, "lower_mark_eV": -12.9, "upper_mark_eV": -9.2}, "As 4p": {"electrons_per_atom": 3.8, "centre_eV": -4.53, "lower_mark_eV": -6.2, "upper_mark_eV": -1.6}}, "states_at_the_fermi_level_per_eV_per_atom": 0.66, "mean_states_per_eV_per_atom_in_ranges_from_the_fermi_level": {"−1.5 to 0 eV": 0.43, "−0.3 to 0 eV": 0.59, "0 to 0.3 eV": 0.76, "0 to 1.5 eV": 0.58}, "shares_at_the_fermi_level_percent": {"Rh 4d": 43, "Sc 3d": 36, "As 4p": 14, "As 4s": 2, "the rest": 5}, "states_at_the_fermi_level_per_eV_per_atom_of_its_element": {"Sc 3d": 0.72, "Rh 4d": 0.85, "As 4s": 0.034, "As 4p": 0.28}}, "ground_state": {"method": "r²SCAN", "program": "our DFT code", "energy_above_hull_meV_per_atom": 0, "magnetic_order": "none"}, "notes_on_the_results": {"notes": ["Within 1.5 eV of the Fermi level the density of states, per eV and atom and averaged over about 0.1 eV, is highest (1.14) at +1.45 eV. Within 1.5 eV of the Fermi level it is lowest (0.22) at −0.65 eV."]}, "run_times": {"this_property": ["Our DFT code, r²SCAN single point with density of states (9 atoms, 324 k-points, 2,448-point k-mesh for the density of states): 24 s on 16 vCPUs (AMD EPYC)."]}}